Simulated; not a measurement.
{"formula": "C14H12Br2O2", "space_group": "P-1", "property": "spin–orbit splittings at the band edges", "method": {"name": "r²SCAN with spin–orbit coupling", "program": "dft", "known_error": "In our tests on 11 semiconductors with no atom heavier than tellurium, r²SCAN's split-off energies were typically 5% under the measured ones (in Carrier and Wei, arXiv:cond-mat/0403409), while its gaps are usually too narrow, and its spin splittings have had only one test against measurement (Sakano et al., arXiv:1205.3005)."}, "notes": ["The bands, and so the gap, were made self-consistent with spin–orbit coupling, with no atom moved.", "The crystal has an inversion, which with time reversal keeps every level twofold, so no band's spins are split.", "Coordinates of k are in the reciprocal axes of the conventional cell.", "The remaining notes are on the crystal's structure and ground state.", "In a crystal of molecules, the gap in r²SCAN+rVV10 was typically 35 to 45% narrower than by G₀W₀ in our tests."], "structure": {"cell": {"a": 8.042, "b": 8.743, "c": 9.597, "alpha": 73.72, "beta": 80.7, "gamma": 72.45}, "sites": [["C", "2i", 0.0182, 0.1808, 0.1709], ["C", "2i", 0.0555, 0.6705, 0.0718], ["C", "2i", 0.0788, 0.2152, 0.8731], ["C", "2i", 0.09, 0.688, 0.9185], ["C", "2i", 0.1545, 0.0604, 0.1185], ["C", "2i", 0.1652, 0.5303, 0.1745], ["C", "2i", 0.1854, 0.0775, 0.9641], ["C", "2i", 0.1829, 0.3592, 0.4142], ["C", "2i", 0.2376, 0.5724, 0.8511], ["C", "2i", 0.2608, 0.9207, 0.21], ["C", "2i", 0.3208, 0.9543, 0.9123], ["C", "2i", 0.3088, 0.4136, 0.4779], ["C", "2i", 0.392, 0.8058, 0.1554], ["C", "2i", 0.4229, 0.8225, 1.0041], ["H", "2i", 0.0045, 0.8331, 0.7124], ["H", "2i", 0.1022, 0.2308, 0.7565], ["H", "2i", 0.0831, 0.3207, 0.4964], ["H", "2i", 0.2259, 0.6007, 0.7344], ["H", "2i", 0.2378, 0.4435, 0.8989], ["H", "2i", 0.2398, 0.5184, 0.5243], ["H", "2i", 0.2508, 0.2593, 0.3614], ["H", "2i", 0.3641, 0.5836, 0.868], ["H", "2i", 0.3722, 0.3112, 0.5641], ["H", "2i", 0.4105, 0.4477, 0.3955], ["H", "2i", 0.4713, 0.7, 0.2279], ["H", "2i", 0.5245, 0.7296, 0.9618], ["O", "2i", 0.0827, 0.4957, 0.308], ["O", "2i", 0.3134, 0.454, 0.1431], ["Br", "2i", 0.2203, 0.8878, 0.4156], ["Br", "2i", 0.362, 0.9662, 0.7094]], "relaxed_in": "r²SCAN+rVV10", "starting_structure": "a measured one from the Crystallography Open Database"}, "values": {"r²SCAN_gap_without_the_coupling_eV": 2.65, "r²SCAN_gap_with_the_coupling_eV": 2.65, "valence_top_at": "zone-boundary point k = (0.5, 0, 0.5)", "conduction_bottom_at": "zone-boundary point k = (0.5, 0.5, 0.5)", "valence_spin_splitting_meV": 0, "valence_spin_splitting_coefficient_α_eV_Å": 0, "conduction_spin_splitting_meV": 0, "conduction_spin_splitting_coefficient_α_eV_Å": 0}, "ground_state": {"method": "r²SCAN+rVV10", "program": "dft", "energy_above_hull_meV_per_atom": 184, "magnetic_order": "none"}, "notes_on_the_results": {"notes": ["Without the coupling, neither edge is a threefold level that lies clear of the other bands, so no split-off energy is given.", "The remaining notes are on the crystal's structure and ground state.", "Its volume ends 7% smaller than in the measured structure from which it began. The calculation leaves out thermal and zero-point expansion."]}, "run_times": {"this_property": ["r²SCAN single point, 2 runs (60 atoms): 6 s (18 k-points) and 51 s (75 k-points) on 16 vCPUs.", "r²SCAN single point with band energies, 3 runs (60 atoms, 18 k-points): from 15 s (bands at 30 k-points) to 86 s (bands at 98 k-points) on 16 vCPUs (Intel Xeon), summing to 2.3 min.", "r²SCAN+SOC single point with band energies (60 atoms, 18 k-points, with a search for the band edges over many further k-points): 17 s on 16 vCPUs (AMD EPYC).", "Together these used 57 vCPU-minutes."]}}